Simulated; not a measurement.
{"formula": "ErVB4", "space_group": "Pbam", "property": "optical response and colour of a metal", "method": {"name": "r²SCAN", "program": "our DFT code", "known_error": "In our tests on 21 metals, its reflectance near 633 nm missed the measured one by 4 percentage points in the median, but by 19 to 28 in copper, TiN and AuAl₂, and in an earlier test by 38 in VN."}, "notes": ["The spectrum is that of independent particles, without local fields or spin–orbit coupling. The free electrons' damping isn't calculated, but taken as 0.1 eV. The transitions between bands are smeared by 0.1 eV, and their lifetimes, which would smooth peaks and dips, are left out.", "A reflectance is a flat surface's at normal incidence, and the colour is that of its mirror reflection in daylight. They and ε are means over polarisations. The film is free-standing and has that mean ε, and the sunlight is AM1.5G. The sphere is far smaller than the wavelength, and a value for a range is a mean over photon energy.", "The 4f electrons of Er are held in the core, so every transition from or to them is missing.", "The lowest plasmon is taken as the first energy at which ε₁ rises through zero with an ε₂ under 2, or under 5 if that zero is sharp. The strongest peak of energy loss can lie far higher. Over 8 eV ε₁ often grazes zero, so the plasmon can be many eV wide, and another zero could have counted. Its energy hasn't been tested against measurement.", "The remaining notes are on the crystal's structure and ground state.", "Er is calculated as trivalent, with its 4f electrons held in the core, so their moment and levels are left out. Its PAW file is pslibrary's, regenerated with an added f projector that was set by agreement with VASP."], "values": {"unscreened_plasma_energy_of_free_electrons_eV": 1.89, "least_unscreened_plasma_energy_over_polarisations_eV": 1.45, "polarisation_of_plasmon_and_onset": "along c", "lowest_plasmon_eV": 20.61, "interband_onset_eV": null, "reflectance_percent": {"450 nm": 45, "550 nm": 47, "633 nm": 47, "650 nm": 48}, "permittivity_at_633_nm": {"ε1": 5.6, "ε2": 18}, "interband_ε2": {"0.5 eV": 38, "0.75 eV": 29, "1 eV": 28, "1.25 eV": 24, "1.5 eV": 20, "2 eV": 17, "3 eV": 13, "5 eV": 9.3}, "colour_CIELAB": {"L*": 74, "a*": -1, "b*": 1, "C*": 1}, "sunlight_absorbed_by_an_opaque_piece_percent": 50, "daylight_through_a_10_nm_film_percent": 26, "width_of_hyperbolic_range_eV": 0.0, "absorption_of_a_small_sphere_in_water_um2_per_um3": {"400 to 700 nm": 14, "700 to 1350 nm": 5.0}, "mean_interband_ε2_from_800_to_2500_nm": 27}, "structure": {"cell": {"a": 5.973, "b": 11.557, "c": 3.407}, "sites": [["Er", "4g", 0.1242, 0.1515, 0], ["V", "4g", 0.1274, 0.417, 0], ["B", "4h", 0.023, 0.6925, 0.5], ["B", "4h", 0.1152, 0.5477, 0.5], ["B", "4h", 0.1353, 0.9677, 0.5], ["B", "4h", 0.2131, 0.8143, 0.5]], "relaxed_in": "r²SCAN", "starting_structure": "a measured one from the Crystallography Open Database"}, "ground_state": {"method": "r²SCAN", "program": "our DFT code", "energy_above_hull_meV_per_atom": 0, "magnetic_order_without_4f_moments": "none"}, "notes_on_the_results": {"notes": ["The free electrons' plasma energy is 1.89 eV (1.5 along a, 1.7 along b and 2.4 along c). The plasmon is given for light polarised along c, where the crystal conducts best. That polarisation's ε₁ first rises through zero at 0.79 eV, but with an ε₂ of 25 that is too damped to count as a plasmon. The lowest zero that is sharp, or has little loss, is the plasmon at 20.61 eV.", "For light polarised along c, the ε₂ of the transitions between bands is already over 1 at 0.3 eV, the lowest energy that is looked at, so no onset is given. A clear window, in which it stays under 1 just above the plasmon, is looked for only where the plasmon lies under 5 eV.", "The absorption of a small sphere of it in water has no strong, clear peak between 0.5 and 5 eV, but rises to 42 μm² per μm³ by 5 eV. The sphere's plasmon needs ε₁ near −3.5 and a small ε₂.", "From 5.30 eV to 8 eV, the highest that is looked at, ε₁ is negative for one polarisation and positive for another, and that is the widest of several such stretches. But to count as hyperbolic it has to be larger in size than ε₂ in both, and no such range is 0.05 eV wide. Within that stretch it comes nearest at 5.68 eV, where ε is 1.6 + 8.0i along a, 2.1 + 7.6i along b and −3.1 + 10i along c."]}, "run_times": {"this_property": ["Our DFT code, r²SCAN single point with independent-particle optics (24 atoms, 252 k-points, 120 empty bands): 18 min on 16 vCPUs (AMD EPYC)."]}}